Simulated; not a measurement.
{"formula": "Ba7SrTi8O24", "space_group": "I4mm", "property": "barrier to an ion's migration", "of": {"ion": "Ba", "charge": 2, "mechanism": "interstitial", "path": "the easiest"}, "method": {"name": "a search for hops in the learned potential PET-MAD, which gave no path to be calculated in r²SCAN", "program": "UPET 0.3.1 and ASE 3.30", "known_error": "For insulators' own interstitials we have compared only four barriers with measurements, and plain r²SCAN was 0.2 to 0.4 eV too low for F in three fluorites, and 0.06 for Ag in AgBr."}, "notes": ["The search ran in the learned potential PET-MAD, in a supercell of 80 atoms that repeats every 9.9 Å, with the crystal's lattice held. The interstitial and its saddles were then relaxed again in a cell of 320 atoms (15.9 Å), whose energies are given. The potential has no notion of charge.", "Within one search, any second potential only recalculates the energies, with no atom moved, and its figures aren't given here.", "The remaining notes are on the crystal's structure and ground state.", "The gap in r²SCAN is typically 20 to 30% too narrow, by our tests."], "caution": "Some of these results are doubtful; see the notes after them.", "structure": {"cell": {"a": 7.928, "c": 16.353}, "sites": [["Ba", "2a", 0, 0, 0], ["Ba", "2a", 0, 0, 0.2486], ["Ba", "2a", 0, 0, 0.4981], ["Ba", "4b", 0, 0.5, 0.2488], ["Ba", "4b", 0, 0.5, 0.499], ["Sr", "2a", 0, 0, 0.7528], ["Ti", "8c", 0.2482, 0.2482, 0.6292], ["Ti", "8c", 0.2489, 0.2489, 0.8774], ["O", "8c", 0.2455, 0.2455, 0.7406], ["O", "8c", 0.2494, 0.2494, 0.9894], ["O", "8d", 0.2466, 0, 0.8671], ["O", "8d", 0.2481, 0, 0.6189], ["O", "8d", 0.251, 0, 0.1201], ["O", "8d", 0.2511, 0, 0.3679]], "relaxed_in": "r²SCAN", "starting_structure": "an ordered model of a disordered alloy, made by putting other elements into a structure from the Materials Project or the Crystallography Open Database and relaxing it with the learned potential PET-OMat"}, "values": {"barrier_eV": null}, "ground_state": {"method": "r²SCAN", "program": "dft", "energy_above_hull_meV_per_atom": 4, "magnetic_order": "none"}, "notes_on_the_results": {"notes": ["No barrier is given, since in the learned potential PET-MAD the extra Ba takes a site of Sr and pushes that atom out, which would then move on in its place.", "In PET-MAD the perfect supercell is slightly unstable: relaxed from small random shifts, its atoms end up to 0.08 Å from their sites, and its energy falls by 1.0 meV per atom, or 0.08 eV in all. The hops are those of the distorted supercell, with one of each kind standing for the rest.", "The interstitial can rest in several forms. Form A is at (0.50, 0.50, 0.31), with 4 O at 2.37 Å and 1 Sr at 2.57 Å (1 atom of Sr has moved 1.6 Å). Form B, which is 0.17 eV higher, is at (0.50, 0.50, 0.18), with 4 O at 2.38 Å and 1 Sr at 2.57 Å (1 atom of Sr has moved 1.3 Å). Form C, which is 0.74 eV higher, is at (0.37, 0.50, 0.24), with 4 O at 2.36 to 2.43 Å and 1 Sr at 2.58 Å (1 atom of Sr has moved 1.5 Å).", "Energies are counted from the interstitial's lowest form. The interstitial's lowest hops are one from form A to form C, of 1.57 Å along ⟨201⟩, with its saddle at 1.52 eV; one from form B to form C, of 1.51 Å along ⟨201⟩, at 1.62 eV (1.37 in the smaller cell); one from form A to form C, in which 2 atoms move together, by 4.09 and 2.91 Å, at 2.59 eV; one from form C to form C, in which 2 atoms move together, by 4.10 and 2.91 Å, at 2.59 eV; one from form B to form C, in which 2 atoms move together, by 4.13 and 2.91 Å, at 2.61 eV. Of 9 candidate hops, 6 were followed to a saddle.", "As the potential relaxes them, without DFT, the hops that it followed to a saddle cross the crystal in the ab plane at 2.59 eV, which fails a check and may be far off. That figure doesn't count as a value. Every barrier, place, length and energy here, but the perfect crystal's, comes from structures that the learned potential relaxed and DFT didn't."]}, "run_times": {"this_property": ["The learned potential PET-MAD, relaxations and nudged elastic bands for an interstitial's hops (81 atoms, at least 6 paths, minima and saddles relaxed again with 321 atoms): 2.1 h on 16 vCPUs (AMD EPYC)."]}}